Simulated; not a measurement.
{"material": "amorphous SiO₂/largely crystalline HfO₂ with an oxide layer of Sr", "family": "dipole layers between amorphous silica and largely crystalline hafnia", "design": {"dopant": "Sr", "codopant": null, "share": 50}, "added_cations_1e14_per_cm2": {"Sr": 7.26}, "method": "Learned potentials made this structure. NEP89 quenched the two films, and PET-MAD relaxed them, and then, with every mass set to 25 u, melted the middle of the stack at 5000 K, held it at 3200 K for 4.5 ps, cooled it to 1400 K in 9 ps and then to 100 K, and relaxed it. r²SCAN at 500 eV (PAW, Γ point, dipole correction) then relaxed it for up to 12 steps, towards 0.12 eV/Å. Atoms tagged 0 stayed where the potentials put them, and those tagged 2 moved as one body. The undoped stacks' and crystalline oxides' values were calculated beforehand in the DFT code, with the same PAW files. A threshold shift is the vacuum step of a blank, which is the same stack with a layer of HfO₂, less this stack's.", "check_against_measurements": "This method missed its check: for six elements, differences between mean shifts were 0.32 V off, where 0.25 was allowed and predicting no change gives 0.44. That supports a large change's direction, and not its size. The other quantities are unchecked. Measured with Sr alone, in other stacks: the most negative of five caps of unknown dose (Kirsch et al., Applied Physics Letters, 2008), whose shifts were 0.25 to 0.6 V in size (Sivasubramani et al., VLSI Symposium 2007).", "limits": "There is no silicon channel, gate metal or fixed charge, and the layer was put at the interface by hand. The potentials have no explicit long-range electrostatics. PET-MAD's energies favour large dipoles more than r²SCAN's do, so it probably exaggerates differences between layers. The slab's free faces can set its gap. The melt's height is fixed by an assumed volume for each oxide, which the added thickness mostly repeats.", "note": "This is one small glass. Its step scatters from glass to glass by 0.6 to 1.2 V, depending on the layer, so only the mean of many is a prediction. A state's shares are as the DFT code divides it among the atoms, and another division would give other shares.", "zero_of_the_shifts": "The blank only adds HfO₂ to HfO₂, which should shift nothing, yet its vacuum step lies 0.26 ± 0.05 V from that of the stack with no layer, for an unknown cause. So the zero of these shifts is unsure by about that much, and those from the blank were mostly more negative than the measured ones.", "threshold_shift_of_all_cells_V": {"mean": -1.185, "standard_error": 0.085, "cells": 127, "mean_from_the_stack_with_no_layer": -0.909}, "r2SCAN": {"vacuum_step_hafnia_less_silica_eV": -0.825, "slab_gap_eV": 3.952, "highest_filled_state_shares": {"O": 0.95, "Si": 0.0, "Hf": 0.03, "Sr": 0.02}, "lowest_empty_state_shares": {"O": 0.37, "Si": 0.0, "Hf": 0.62, "Sr": 0.01}, "threshold_shift_V": -0.695, "largest_force_left_eV_per_angstrom": 0.095, "dopants": {"Sr": {"effective_coordination_number": 6.04, "oxygen_bond_angstrom": 2.595, "share_of_its_oxygens_on_Si": 0.44, "share_of_its_oxygens_on_Hf": 0.72}}, "Si_O_Si_bridges": 42, "oxygens_on_one_Si": 12, "O_O_bonds": 0}, "structure_from_the_learned_potentials": {"cell_angstrom": [10.5, 10.5, 29.0], "elements": "O Si O Si O O O Si O O Si Si O O Si Si O Si O Si O O O O O O Si O O Si Si O Si O O O O O O O O O Si O Si Si Si Si O O O O O O O O Si Si O O O O Si Si O O Si O O O O Si O O Hf O Hf O O O O O O O Hf Hf O Hf O O O O O O O O O O O Hf O Hf O O O Hf Hf O Hf O Hf O O O O Hf O O O O O Hf Hf Hf O Hf O Hf O O O O O Hf Hf O Hf Hf Hf O Hf O Hf O O Sr O O O Sr Sr O Sr O Sr Sr O Sr Sr O", "tags": "1001101011100111000101100011100111001000000110010111100010001011001111101211211111111112221221112222222121112221222121212221111122212112222111221111111111111111", "positions_angstrom": [[5.842, 0.982, 12.284], [8.084, 5.656, 6.549], [2.458, 1.23, 7.746], [0.73, 1.522, 11.945], [4.185, 6.036, 9.812], [4.621, 7.228, 5.454], [2.491, 3.171, 9.789], [8.967, 0.831, 7.134], [4.194, 7.12, 12.067], [5.663, 8.093, 10.325], [2.954, 3.454, 11.319], [7.81, 8.662, 6.751], [7.625, 8.585, 8.384], [8.515, 7.19, 10.484], [2.636, 6.577, 11.968], [6.52, 9.124, 9.431], [8.011, 5.58, 8.178], [2.859, 3.557, 5.716], [8.404, 7.239, 6.222], [8.501, 8.64, 11.224], [5.014, 1.647, 7.192], [8.029, 8.552, 12.755], [9.845, 2.37, 11.6], [6.356, 9.006, 6.119], [0.539, 3.223, 7.914], [4.599, 8.04, 7.918], [5.894, 2.278, 11.337], [9.101, 4.646, 10.415], [6.369, 5.698, 11.399], [5.016, 5.669, 5.868], [3.93, 6.607, 8.344], [7.432, 9.758, 10.607], [1.241, 7.382, 9.197], [2.623, 4.955, 11.89], [9.648, 1.973, 6.185], [4.716, 5.544, 7.446], [1.042, 0.761, 10.504], [10.43, 6.488, 8.902], [6.643, 5.344, 5.784], [5.637, 10.237, 8.708], [2.336, 6.854, 8.102], [2.965, 3.714, 7.328], [6.07, 1.26, 8.339], [7.341, 2.973, 11.697], [5.243, 6.614, 10.887], [10.417, 3.417, 6.395], [4.815, 8.59, 6.388], [2.813, 7.466, 14.83], [9.85, 0.458, 8.428], [9.848, 9.468, 10.883], [6.457, 10.075, 15.753], [2.033, 2.473, 12.239], [1.778, 7.175, 10.732], [3.967, 4.629, 5.121], [7.546, 1.38, 7.692], [0.984, 8.976, 8.993], [1.429, 3.227, 17.514], [3.644, 0.997, 6.603], [3.87, 9.921, 6.173], [9.304, 4.615, 6.164], [4.531, 3.182, 11.592], [1.226, 3.705, 5.413], [8.975, 5.966, 9.479], [8.836, 3.672, 11.702], [8.76, 9.914, 6.346], [3.258, 1.998, 5.357], [0.151, 10.203, 9.648], [1.386, 2.999, 15.911], [5.932, 2.089, 9.707], [9.03, 4.347, 13.137], [0.386, 0.657, 13.244], [2.073, 2.758, 8.28], [10.448, 2.843, 18.09], [3.197, 9.131, 22.057], [8.034, 0.244, 16.813], [7.773, 3.918, 17.418], [1.444, 8.017, 22.342], [5.134, 4.038, 17.641], [1.352, 8.199, 20.303], [10.434, 7.729, 18.07], [2.874, 6.029, 15.622], [6.52, 5.157, 19.659], [4.943, 7.887, 20.234], [1.583, 4.8, 18.004], [1.479, 6.645, 17.076], [3.159, 1.511, 19.735], [6.87, 9.111, 18.393], [10.195, 0.104, 23.445], [8.444, 4.202, 23.871], [4.943, 4.201, 23.879], [3.938, 9.42, 17.601], [8.446, 1.396, 23.82], [1.447, 9.456, 23.869], [4.623, 0.034, 19.928], [8.524, 2.892, 20.147], [1.378, 2.526, 20.285], [10.194, 9.132, 22.056], [8.443, 9.454, 23.871], [4.944, 6.644, 23.822], [3.196, 5.351, 23.447], [10.192, 1.354, 21.86], [3.197, 0.101, 23.448], [1.442, 6.646, 23.814], [8.692, 10.49, 20.298], [1.441, 1.397, 23.818], [10.146, 9.017, 19.603], [6.49, 5.363, 16.793], [7.149, 7.153, 15.685], [6.695, 0.102, 23.447], [3.197, 3.882, 22.056], [8.443, 2.766, 22.345], [8.551, 7.828, 20.232], [6.691, 3.883, 22.058], [3.196, 1.355, 21.865], [4.945, 9.452, 23.874], [10.036, 1.616, 19.677], [6.689, 6.605, 21.865], [8.071, 6.452, 18.039], [6.692, 9.133, 22.055], [9.188, 9.315, 15.993], [10.194, 6.604, 21.861], [8.443, 8.017, 22.345], [6.693, 5.351, 23.449], [8.957, 7.44, 16.547], [4.858, 2.78, 20.159], [5.391, 8.606, 16.636], [5.458, 6.882, 17.769], [6.725, 7.112, 19.49], [1.447, 4.204, 23.871], [3.196, 6.605, 21.864], [4.948, 1.395, 23.823], [1.742, 8.288, 15.74], [8.446, 6.643, 23.815], [3.224, 8.877, 19.419], [6.56, 3.287, 18.931], [10.196, 3.88, 22.056], [4.945, 8.015, 22.346], [1.446, 2.766, 22.344], [10.196, 5.352, 23.444], [6.966, 1.278, 18.434], [6.681, 10.481, 19.909], [2.776, 2.437, 17.982], [4.944, 2.764, 22.348], [6.693, 1.357, 21.863], [5.989, 4.742, 15.023], [7.354, 6.025, 13.462], [8.785, 1.436, 15.509], [9.893, 0.134, 18.191], [10.226, 6.078, 15.967], [9.635, 5.182, 19.578], [0.754, 0.158, 15.691], [4.276, 8.207, 14.858], [3.847, 3.76, 15.485], [2.122, 7.202, 13.366], [5.539, 9.259, 12.962], [3.79, 5.252, 19.545], [2.766, 7.17, 18.454], [8.39, 0.708, 13.202], [9.538, 3.719, 15.521], [1.862, 10.485, 19.437]]}, "structure_after_r2SCAN": {"cell_angstrom": [10.5, 10.5, 29.0], "elements": "O Si O Si O O O Si O O Si Si O O Si Si O Si O Si O O O O O O Si O O Si Si O Si O O O O O O O O O Si O Si Si Si Si O O O O O O O O Si Si O O O O Si Si O O Si O O O O Si O O Hf O Hf O O O O O O O Hf Hf O Hf O O O O O O O O O O O Hf O Hf O O O Hf Hf O Hf O Hf O O O O Hf O O O O O Hf Hf Hf O Hf O Hf O O O O O Hf Hf O Hf Hf Hf O Hf O Hf O O Sr O O O Sr Sr O Sr O Sr Sr O Sr Sr O", "tags": "1001101011100111000101100011100111001000000110010111100010001011001111101211211111111112221221112222222121112221222121212221111122212112222111221111111111111111", "positions_angstrom": [[5.83, 0.977, 12.191], [8.084, 5.656, 6.549], [2.458, 1.23, 7.746], [0.709, 1.543, 11.943], [4.17, 6.03, 9.805], [4.621, 7.228, 5.454], [2.478, 3.169, 9.785], [8.967, 0.831, 7.134], [4.167, 7.084, 12.069], [5.651, 8.094, 10.325], [2.946, 3.448, 11.312], [7.81, 8.662, 6.751], [7.625, 8.585, 8.384], [8.516, 7.184, 10.481], [2.603, 6.566, 11.925], [6.513, 9.12, 9.434], [8.011, 5.58, 8.178], [2.859, 3.557, 5.716], [8.404, 7.239, 6.222], [8.503, 8.64, 11.209], [5.014, 1.647, 7.192], [8.012, 8.562, 12.728], [9.851, 2.41, 11.565], [6.356, 9.006, 6.119], [0.539, 3.223, 7.914], [4.599, 8.04, 7.918], [5.881, 2.294, 11.291], [9.104, 4.624, 10.34], [6.364, 5.684, 11.328], [5.016, 5.669, 5.868], [3.93, 6.607, 8.344], [7.446, 9.762, 10.582], [1.236, 7.384, 9.173], [2.595, 4.938, 11.899], [9.648, 1.973, 6.185], [4.716, 5.544, 7.446], [1.035, 0.766, 10.508], [10.43, 6.488, 8.902], [6.643, 5.344, 5.784], [5.637, 10.237, 8.708], [2.336, 6.854, 8.102], [2.965, 3.714, 7.328], [6.07, 1.26, 8.339], [7.342, 2.959, 11.638], [5.222, 6.614, 10.881], [10.417, 3.417, 6.395], [4.815, 8.59, 6.388], [2.509, 7.626, 14.696], [9.85, 0.458, 8.428], [9.849, 9.469, 10.875], [6.052, 10.309, 15.502], [2.044, 2.454, 12.236], [1.788, 7.157, 10.674], [3.967, 4.629, 5.121], [7.546, 1.38, 7.692], [0.984, 8.976, 8.993], [1.049, 3.5, 17.278], [3.644, 0.997, 6.603], [3.87, 9.921, 6.173], [9.304, 4.615, 6.164], [4.523, 3.197, 11.57], [1.226, 3.705, 5.413], [8.976, 5.972, 9.466], [8.816, 3.69, 11.639], [8.76, 9.914, 6.346], [3.258, 1.998, 5.357], [0.154, 10.204, 9.647], [1.082, 3.297, 15.682], [5.904, 2.136, 9.663], [8.973, 4.437, 13.028], [0.328, 0.702, 13.24], [2.073, 2.758, 8.28], [10.087, 2.959, 17.778], [2.758, 9.4, 21.792], [7.625, 0.505, 16.564], [7.432, 4.186, 17.237], [1.006, 8.286, 22.077], [4.785, 4.265, 17.369], [0.914, 8.533, 20.041], [9.997, 8.014, 17.798], [2.543, 6.226, 15.548], [6.142, 5.386, 19.42], [4.528, 8.18, 19.969], [1.007, 5.068, 17.806], [1.023, 6.897, 16.857], [2.745, 1.788, 19.491], [6.448, 9.351, 18.132], [9.757, 0.373, 23.18], [8.005, 4.47, 23.606], [4.504, 4.47, 23.614], [3.517, 9.644, 17.343], [8.008, 1.665, 23.555], [1.008, 9.724, 23.604], [4.197, 0.309, 19.67], [8.116, 3.142, 19.879], [0.937, 2.784, 20.027], [9.756, 9.4, 21.791], [8.005, 9.722, 23.606], [4.506, 6.913, 23.556], [2.758, 5.62, 23.182], [9.753, 1.623, 21.596], [2.758, 0.37, 23.183], [1.003, 6.914, 23.549], [8.255, 10.75, 20.068], [1.002, 1.666, 23.553], [9.68, 9.259, 19.362], [6.128, 5.6, 16.562], [6.699, 7.458, 15.448], [6.256, 0.371, 23.182], [2.759, 4.15, 21.791], [8.005, 3.035, 22.08], [8.101, 8.09, 19.975], [6.252, 4.151, 21.793], [2.758, 1.624, 21.6], [4.507, 9.721, 23.61], [9.608, 1.85, 19.426], [6.251, 6.874, 21.6], [7.646, 6.736, 17.779], [6.254, 9.402, 21.79], [8.789, 9.603, 15.694], [9.756, 6.873, 21.596], [8.005, 8.286, 22.08], [6.255, 5.619, 23.184], [8.525, 7.738, 16.284], [4.442, 3.054, 19.903], [5.034, 8.834, 16.466], [5.028, 7.078, 17.556], [6.29, 7.331, 19.257], [1.009, 4.472, 23.606], [2.758, 6.874, 21.599], [4.51, 1.664, 23.558], [1.37, 8.468, 15.498], [8.008, 6.912, 23.55], [2.797, 9.141, 19.151], [6.163, 3.52, 18.692], [9.757, 4.148, 21.791], [4.506, 8.283, 22.081], [1.008, 3.035, 22.079], [9.757, 5.62, 23.179], [6.565, 1.518, 18.195], [6.245, 10.709, 19.662], [2.438, 2.837, 17.797], [4.505, 3.033, 22.083], [6.255, 1.625, 21.598], [5.752, 4.937, 14.788], [7.344, 6.135, 13.35], [8.385, 1.695, 15.291], [9.429, 0.335, 17.949], [9.75, 6.362, 15.679], [9.197, 5.398, 19.278], [0.479, 0.316, 15.718], [3.935, 8.399, 14.717], [3.528, 3.962, 15.208], [1.943, 7.239, 13.221], [5.466, 9.31, 13.025], [3.358, 5.47, 19.225], [2.298, 7.411, 18.24], [8.324, 0.716, 13.081], [9.196, 3.907, 15.394], [1.478, 10.783, 19.044]]}, "run_times": ["melt and quench of 2 cells with the learned potential PET-MAD, 64 runs (160 atoms): 2,060 to 5,392 s each on 4 vCPUs (AMD EPYC, Intel Xeon).", "r²SCAN relaxation, 127 runs (160 atoms): 83 to 706 s each on 16 vCPUs (AMD EPYC, Intel Xeon).", "HSE06 single point, 4 runs (160 atoms): 406 to 810 s each on 16 vCPUs (AMD EPYC, Intel Xeon)."]}